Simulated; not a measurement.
{"formula": "Cu3Sn3S8", "space_group": "R-3m", "property": "core-level shift in X-ray photoemission", "of": {"line": "Cu 2p", "reference": "copper, in space group 225"}, "method": {"name": "r²SCAN without spin–orbit coupling, with a core electron lifted to the Fermi level on one atom in a supercell of 56 atoms, and the valence electrons relaxed (ΔSCF). Our own script subtracts the reference crystal's result", "program": "VASP 6.6.1", "known_error": "Our only tests on magnets were ten lines of Fe, Co, Ni, NiO, Co₃Sn₂S₂, CuBi₂O₄ and VN (to which r²SCAN gives moments), of which divalent Cu's lay 1.5 eV below the measured one, and the others from 0.7 below to 0.4 above, while in ionic oxides without moments most lines were about 1 eV too high."}, "notes": ["The sites of Cu are numbered as the structure lists them, and a value without a site is the mean over its atoms.", "A positive shift is a higher binding energy than the reference's. The initial-state part is from the level's depth in the ground state, and the screening part is positive where the hole is screened less well than in the reference. Satellites, vibrations and surfaces are left out.", "The level's depth is from the crystal's own cell, and the screening part from two runs of the supercell with the same settings, with the hole and without. There the hole's atom is a species of its own, and the others may have softer PAW files.", "The reference was calculated at its measured structure.", "The remaining notes are on the crystal's structure and ground state.", "r²SCAN can give a metal moments that are too large, or that the real one lacks, and can choose the wrong order."], "caution": "The crystal's structure or ground state is in some doubt; see the notes after the results.", "structure": {"cell": {"a": 7.354, "c": 17.724}, "sites": [["Cu", "3a", 0, 0, 0], ["Cu", "6c", 0, 0, 0.3881], ["Sn", "9d", 0.5, 0, 0.5], ["S", "6c", 0, 0, 0.2516], ["S", "18h", 0.1583, 0.8417, 0.0821]], "relaxed_in": "r²SCAN", "starting_structure": "a calculated one from the Alexandria database"}, "values": {"binding_energy_from_the_fermi_level_eV": 931.8, "binding_energy_shift_eV": -0.9, "initial_state_part_eV": -0.81, "screening_part_eV": -0.1, "binding_energy_from_the_fermi_level_by_site_eV": {"Cu1": 931.35, "Cu2": 932.02}, "binding_energy_shift_by_site_eV": {"Cu1": -1.36, "Cu2": -0.68}, "initial_state_part_by_site_eV": {"Cu1": -0.42, "Cu2": -1.01}, "screening_part_by_site_eV": {"Cu1": -0.94, "Cu2": 0.33}, "counted_from": "the Fermi level", "reference_counted_from": "the Fermi level"}, "ground_state": {"method": "r²SCAN", "program": "our DFT code", "energy_above_hull_meV_per_atom": 28, "magnetic_order": "ferromagnetic"}, "notes_on_the_results": {"notes": ["The spins were started in the crystal's ferromagnetic order. The reference, copper, is calculated with no moments allowed, so any shift includes what the moments themselves do. The calculated moment on Cu, if it is real, would split the line into a multiplet. That is left out, since the level is averaged over both spins, so a spectrum's tallest peak may lie elsewhere. The hole changes its atom's valence moment from 0.4 to 0.0 μB at Cu1. A real line then has satellites, and this is the energy of its best screened part.", "The remaining notes are on the crystal's structure and ground state.", "The Cu ions lie on a symmetry axis and, by a rough count from the net moment, may have their d level partly filled. Uniform strains that split it led to no clearly lower state, but no run started from a Jahn–Teller distortion that alternates from ion to ion. So r²SCAN could have missed a gap that needs such a distortion, or an order of the orbitals or charges."]}, "run_times": {"this_property": ["VASP, r²SCAN ground state with its core levels, 2 runs: 18 s (1 atom, 26×26×26 k-mesh) and 6.8 min (14 atoms, 7×7×7 k-mesh, spin-polarised) on 16 vCPUs.", "VASP, r²SCAN ΔSCF core-level binding energy from a ground state and a core-hole run, 3 runs: from 3.9 min (27 atoms, 4×4×4 k-mesh) to 17 min (56 atoms, 3×3×3 k-mesh, spin-polarised) on 16 vCPUs (AMD EPYC), summing to 36 min.", "Together these used 12 vCPU-hours.", "Its runs, timed or not, include those on its reference."]}}